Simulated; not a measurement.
{"formula": "SrGeF6", "space_group": "R-3", "property": "Seebeck coefficient against doping and temperature", "of": {"carriers": "electrons"}, "method": {"name": "Boltzmann equation at a constant relaxation time, on r²SCAN's bands with spin–orbit coupling", "program": "The DFT code and BoltzTraP2 26.3.1", "known_error": "In our only tests with gaps over 1 eV in r²SCAN, on three oxides and TiCoSb, whose gaps reach 2.2 eV, it fell short of all 14 measured coefficients, typically by a third."}, "notes": ["BoltzTraP2 interpolated the bands from 91 k-points that symmetry leaves distinct, and misses further points near the edges by about 1 meV.", "Each mass is that of one parabolic band with as many electrons and the same conductivity or Seebeck coefficient.", "The values without an axis are for grains of all orientations side by side.", "While one sign of carrier conducts, the coefficient depends on how the relaxation time changes with energy, and not on its length. The second set of values has scattering in proportion to the density of states, which in doped crystals missed measurements by more, nearly always falling short, and sometimes had the wrong sign.", "The highest power factor is sought among the dopings of 10¹⁷ to 10²¹ per cm³ that give the coefficient the carriers' own sign, and leave the Fermi level within 0.5 eV of the gap.", "Doping only moves the Fermi level in the static crystal's bands, which is crude at 10²¹ per cm³. Phonon drag and polarons are left out, and whether the crystal can be so doped or so heated isn't calculated.", "The remaining notes are on the crystal's structure and ground state.", "The gap of a halide in r²SCAN is typically 25 to 35% too narrow, by our tests."], "caution": "Some of these results are doubtful; see the notes after them.", "values": {"net_doping_per_cm3": [1e+18, 1e+19, 1e+20, 1e+21], "seebeck_coefficient_microvolt_per_K": {"300 K": [-435, -242, -85, null], "600 K": [-525, -329, -148, null], "900 K": [-578, -381, -193, -58]}, "seebeck_coefficient_with_scattering_by_density_of_states_microvolt_per_K": {"300 K": [-385, -197, -57, null], "600 K": [-476, -281, -108, null], "900 K": [-528, -331, -147, -24]}, "seebeck_coefficient_by_axis_microvolt_per_K": {"a": {"300 K": [-435, -242, -85, null], "600 K": [-525, -329, -148, null], "900 K": [-579, -381, -193, -59]}, "c": {"300 K": [-435, -242, -85, null], "600 K": [-525, -329, -148, null], "900 K": [-578, -381, -193, -58]}}, "conductivity_over_relaxation_time_1e18_per_ohm_m_s": {"300 K": [0.044, 0.43, 4.2, null], "600 K": [0.042, 0.42, 4.1, null], "900 K": [0.041, 0.41, 4.0, 33]}, "conductivity_over_relaxation_time_by_axis_1e18_per_ohm_m_s": {"a": {"300 K": [0.043, 0.43, 4.2, null], "600 K": [0.042, 0.42, 4.1, null], "900 K": [0.041, 0.41, 4.0, 33]}, "c": {"300 K": [0.045, 0.44, 4.3, null], "600 K": [0.043, 0.43, 4.2, null], "900 K": [0.042, 0.42, 4.1, 34]}}, "fermi_level_above_the_conduction_band_bottom_eV": {"300 K": [-0.06, 0.0, 0.12, null], "600 K": [-0.19, -0.06, 0.1, null], "900 K": [-0.33, -0.15, 0.06, 0.5]}, "conductivity_mass_in_electron_masses": {"300 K": [0.65, 0.65, 0.67, null], "600 K": [0.67, 0.67, 0.68, null], "900 K": [0.69, 0.69, 0.7, 0.84]}, "seebeck_mass_in_electron_masses": {"300 K": [0.63, 0.63, 0.64, null], "600 K": [0.64, 0.64, 0.65, null], "900 K": [0.64, 0.65, 0.65, 0.66]}, "highest_power_factor_over_relaxation_time_1e10_W_per_m_K2_s": {"300 K": 3.3, "600 K": 9.1, "900 K": 16}, "doping_at_that_power_factor_per_cm3": {"300 K": 5e+19, "600 K": 1e+20, "900 K": 2e+20}, "seebeck_coefficient_at_that_power_factor_microvolt_per_K": {"300 K": -129, "600 K": -135, "900 K": -138}, "gap_of_these_bands_eV": 7.3}, "structure": {"cell": {"a": 5.307, "c": 14.743}, "sites": [["Sr", "3a", 0, 0, 0], ["Ge", "3b", 0, 0, 0.5], ["F", "18f", -0.0139, 0.2689, 0.571]], "relaxed_in": "r²SCAN", "starting_structure": "a calculated one, made by putting other elements into a structure from the Materials Project or the Crystallography Open Database and relaxing it with the learned potential PET-OMat"}, "ground_state": {"method": "r²SCAN", "program": "dft", "energy_above_hull_meV_per_atom": 23, "magnetic_order": "none"}, "notes_on_the_results": {"notes": ["The bands have a gap of 7.30 eV, against a gap of 7.30 eV without spin–orbit coupling.", "Within 0.3 eV of their bottom, the conduction bands have minima at Γ (one valley).", "A null Seebeck coefficient at one doping is where the Fermi level would lie over 0.5 eV beyond the gap, which wasn't calculated.", "The remaining notes are on the crystal's structure and ground state.", "The crystal lies 23 meV per atom above another structure of this formula, one built by analogy with a form of BaGeF₆, in space group R-3m."]}, "run_times": {"this_property": ["r²SCAN+SOC single point with band energies, 2 runs (8 atoms, 98 k-points): 8 s (bands at 60 k-points) and 8 s (bands at 68 k-points) on 16 vCPUs (AMD EPYC).", "r²SCAN+SOC single point with band energies (8 atoms, 98 k-points, bands at 3 k-points): 11 s on 4 vCPUs (AMD EPYC).", "BoltzTraP2, band interpolation and Boltzmann transport (8 atoms, 12 bands, 91 irreducible k-points): 10 s on 4 vCPUs (AMD EPYC).", "BoltzTraP2, band interpolation and search for valleys (8 atoms, 12 bands, 91 irreducible k-points): 4 s on 4 vCPUs (AMD EPYC).", "Together these used 5.9 vCPU-minutes."]}}